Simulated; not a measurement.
{"step": "Ti(NH3)Cl* → Ti(NH3)* + Cl*", "face": "TiN(100)", "about": "Part of a network of reactions for the thermal atomic layer deposition of TiN on itself. The slab was cut from the crystal at rev-vdW-DF2's lattice (a = 4.230 Å), and is 6.4 Å thick, with its lowest 50% of atoms held and N and Ti outermost. In rev-vdW-DF2 it had the lowest surface energy of 6 endings with the film's own formula, of 6 low-index faces that aren't polar, each in its smallest cell. In rev-vdW-DF2's tests of this slab with Cl, CO and an adatom, a finer k-mesh than the energies' moved an energy of adsorption by up to 0.03 eV (1.4%), a wider cell (where the site was the same) by 0.010 eV (0.5%), and more held layers by 0.12 eV (6.2%), where the percentages are of those energies' mean size. Its low work function can bring the program's warning of density in the vacuum, but 7.5 Å more vacuum moved the energies of NH₃, NH₂ and Br by under 0.001 eV (0.1% of their binding). Vibrations are taken on a rigid slab, so by the reduced mass the stretch of a bond to one of its N, other than H's, can be a quarter or more too low.", "method": "Plane-wave PAW DFT in our DFT code. rev-vdW-DF2 made the structures and vibrations, from starts that learned potentials proposed, and r²SCAN+rVV10, optB88-vdW and RPBE are single points on those structures. optB88-vdW is close kin to rev-vdW-DF2, so their agreement shows little, and RPBE has no dispersion, so it binds large fragments too weakly. A star marks what is adsorbed. Each fragment is alone in its cell on a clean face, where a film that grows is crowded and rough. Energies are electronic, with no zero-point energy unless they say so. The slab is Ti48N48, with its lowest 48 atoms held, in a cell of 1.07 nm² by 25 Å, with a dipole correction. Its k-mesh is 2×2 shifted for structures and 3×3 for energies, which are extrapolated from a Gaussian smearing of 0.2 eV. Each energy had a search for lower electronic states. rev-vdW-DF2's also tested for a magnet, and the other methods have spin only where it found one. Wavenumbers are with the slab held still, so by the reduced mass the stretch of a bond to one of its atoms is too low, by up to about half where that atom is much the lighter. Reactants and products are each at their lowest found, and apart, from runs that aren't among those timed here. Atoms count as bonded within 1.22 times the sum of their covalent radii plus 0.1 Å, and hollows of different stacking aren't told apart.", "search": "The learned potential PET-MAD began 18 scans and 40 guesses with the bonds half made, and refined the lowest, which it also tried at 24 other places. Another learned potential climbed from 32 copies of the lowest tops. DFT tried 4 of the lowest paths, and a lower one may exist. Moves between sites and conformers are taken to be faster than the step. One calculator jumped between all these structures, which is the likely cause of any warning on its trajectory's energy.", "known_errors": ["Against 15 barriers of small molecules on Ru, Rh, Ir and NiAl, derived from measurements (three are those of functionals that match molecular beams, one of them RPBE), the mean absolute error was 0.41 eV (46% of the mean size) in rev-vdW-DF2, 0.50 (55%) in r²SCAN+rVV10, 0.35 (39%) in optB88-vdW and 0.16 (18%) in RPBE. On average rev-vdW-DF2 put the 7 from the gas 0.56 eV (77%) too low, the 5 splittings on the surface 0.29 eV (31%) too low and the 3 recombinations 0.28 eV (22%) too high. In rev-vdW-DF2, 29 differences between them of over 0.2 eV (0.87 on average) were 58% off, and 86% had the right sign. So rev-vdW-DF2 missed our pass mark (0.2 eV and 25%, with differences under 50% off and 85% right in sign). RPBE met it. Trends between faces are barely tested. No measured case had a halogen, a precursor or a large ligand, or was on Mo or a silicide.", "In all 26 whole reactions that were checked against tabulated enthalpies (of metal halides, carbonyls and RuO₄), all four methods put the way from the gaseous precursor to the film too far uphill, by a mean 1.6 to 1.9 eV a molecule (47% to 57% of the mean size). Their spread doesn't show this error, and how it's shared among the steps is unknown.", "A random 162 steps were searched again on PET-MAD alone, about three times as hard and from another seed. In rev-vdW-DF2 its top was over 0.1 eV lower (about 14% of a typical barrier) in 24, and that much higher in 11. Only 10 of the lower ones were converged saddles that lead to the products, and those were at most 0.5 eV lower.", "As a test of the program alone, VASP made r²SCAN+rVV10 single points on the same structures for 1099 steps of smaller fragments without spin. Its barriers differed from our DFT code's by a mean 0.004 eV (0.6% of their mean size), and by at most 0.03."], "outcome": "The top is a saddle that was converged on DFT's forces, with a negative curvature along its mode. DFT relaxations from its two sides gave the structures before and after it. Those could stop at 0.05 eV/Å, so either may be a shelf and no true minimum.", "top_above_the_reactants_eV": {"rev-vdW-DF2": 0.86, "r²SCAN+rVV10": 0.98, "optB88-vdW": 0.83, "RPBE": 0.85, "range": "0.15 eV, 17% of their mean size (0.15 eV without RPBE)"}, "reaction_energy_eV": {"rev-vdW-DF2": 1.15, "r²SCAN+rVV10": 1.32, "optB88-vdW": 1.15, "RPBE": 1.09, "range": "0.23 eV, 20% of their mean size (0.17 eV without RPBE)", "signs": "agree"}, "rates": {"about": "By transition-state theory, at kT/h over the highest in free energy of the top and the two sides, with no tunnelling, diffusion or count of equivalent paths. Where two fragments meet, a constant is per site, and is to be multiplied by both coverages. The adsorbate's atoms vibrate harmonically on a rigid slab, with imaginary modes and those under 50 cm⁻¹ raised to that, which understates the entropy of what is loosely bound.", "°C": [200, 300, 400], "forward": {"rev-vdW-DF2_zero_point_change_to_the_top_eV": -0.01, "rev-vdW-DF2_prefactor_over_the_top_at_300_°C_per_s": "2.2e+12", "log10_rate_constant_per_s": {"rev-vdW-DF2": [1.3, 3.5, 5.1], "r²SCAN+rVV10": [-0.5, 2.0, 3.8], "optB88-vdW": [1.3, 3.5, 5.1], "RPBE": [2.0, 4.1, 5.6], "range": [2.5, 2.1, 1.8], "range_without_RPBE": [1.8, 1.5, 1.3]}}, "backward": "In every method its free energy only falls, so it's at the theory's ceiling of kT/h, about 1e13 per s."}, "in_rev-vdW-DF2": {"apart": {"Ti(NH3)Cl*": "Ti to 1 N and 4 Ti; Cl to 1 Ti", "Ti(NH3)*": "Ti to 2 N and 2 Ti", "Cl*": "Cl to 1 Ti"}, "along_the_path": {"before": {"eV_against_the_top_on_the_structures_mesh": -0.86, "parting_Ti1–Cl2_Å": 2.31, "bonded": "Ti to 1 N and 4 Ti; Cl to 1 Ti"}, "top": {"eV_against_the_top_on_the_structures_mesh": 0.0, "parting_Ti1–Cl2_Å": 4.22, "bonded": "Ti to 1 N and 2 Ti; Cl to 1 Ti"}, "after": {"eV_against_the_top_on_the_structures_mesh": -0.06, "parting_Ti1–Cl2_Å": 4.5, "bonded": "Ti to 1 N and 4 Ti; Cl to 1 Ti"}}, "at_the_top": {"bonds_to_the_slab_Å": {"Ti1–N(s)": [1.95], "Ti1–Ti(s)": [2.58, 2.59], "Cl2–Ti(s)": [2.47]}, "own_bonds_Å": {"Ti1–N3": 2.21, "N3–H4": 1.03, "N3–H5": 1.05, "N3–H6": 1.02}, "bader_charge_e": 0.11, "bader_charges_e": {"Ti1": 0.84, "Cl2": -0.73, "N3": -1.17, "H4": 0.36, "H5": 0.44, "H6": 0.36}, "work_function_eV": {"clean": 3.17, "with_it": 3.14}, "d_band_centre_of_the_bonded_atoms_when_clean_eV": 0.79, "largest_move_of_a_slab_atom_Å": 0.18, "wavenumbers_cm-1": "18i 46 73 81 172 193 212 216 260 398 473 581 1217 1572 1589 2951 3361 3437", "structure_Å": "Ti1 0.00 0.00 1.78; Cl2 0.78 4.09 2.49; N3 0.83 1.09 3.51; H4 1.81 0.82 3.67; H5 0.83 2.11 3.24; H6 0.34 1.02 4.40; Ti(s) -1.02 1.44 -0.12; Ti(s) 1.71 -0.38 -0.12; N(s) -0.48 -0.71 0.03; Ti(s) 0.75 3.84 0.03"}}, "notes": ["In rev-vdW-DF2, r²SCAN+rVV10, optB88-vdW, RPBE the top lies below the reactants or the products, so the barrier is only the rise to the higher of those."], "notes_on_the_results": {"doubts": ["The minimum just after the top lies 0.37 eV below the products apart, so the way back from there is that much higher."]}, "run_times": ["a search for a fragment's poses with the learned potential PET-MAD (102 atoms): 389 s on 16 vCPUs (Intel Xeon).", "a search for a step's saddles with the learned potential PET-MAD (102 atoms): 1,398 s on 16 vCPUs (AMD EPYC).", "rev-vdW-DF2 search for a saddle and its ends in our DFT code, with the learned potential PET-MAD choosing the steps, 2 runs (102 atoms): 686 to 883 s each on 16 vCPUs (Intel Xeon).", "rev-vdW-DF2 relaxation of a slab in our DFT code (96 atoms): 72 s on 16 vCPUs (Intel Xeon).", "rev-vdW-DF2 single point on a slab in our DFT code, with a search for lower electronic states, 3 runs (96 to 102 atoms): 53 to 1,259 s each on 16 vCPUs (AMD EPYC, Intel Xeon).", "r²SCAN+rVV10 single point on a slab in our DFT code, with a search for lower electronic states, 2 runs (96 to 102 atoms): 141 to 235 s each on 16 vCPUs (AMD EPYC, Intel Xeon).", "optB88-vdW single point on a slab in our DFT code, with a search for lower electronic states, 2 runs (96 to 102 atoms): 53 to 211 s each on 16 vCPUs (AMD EPYC, Intel Xeon).", "RPBE single point on a slab in our DFT code, with a search for lower electronic states, 2 runs (96 to 102 atoms): 45 to 125 s each on 16 vCPUs (AMD EPYC, Intel Xeon).", "searches for saddles and their ends with a learned potential, and not DFT (102 atoms): 21 s on one shared H100.", "rev-vdW-DF2 force constants of an adsorbate by finite differences in our DFT code (102 atoms): 578 s on 16 vCPUs (AMD EPYC)."]}